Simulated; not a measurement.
{"formula": "Fe3Pd3Pt2", "space_group": "Cmmm", "property": "orbital make-up of the electronic states", "method": {"name": "r²SCAN, with Löwdin's projections of the states", "program": "our DFT code", "known_error": "In our tests on 61 crystals, our DFT code and VASP agreed within 0.05 eV on a centre and 1 point on a share nine times in ten, but another choice of orbitals often changes a share by 10 to 60% of itself, and typically moves a centre by 0.1 eV, or by 0.3 for an early metal's d and 0.7 for a metal's p."}, "notes": ["Our DFT code projects the states on free atoms' orbitals, made orthogonal by Löwdin's method, and our own script averages over energy, so counts and shares are approximate.", "A shell's centre is the mean energy of the middle 80% of its filled states, over all its element's atoms, and its marks are the means around their 10% and 90% points. Its count includes its share of the bonds, so a formally empty shell has one too.", "Energies are from the Fermi level, and states are counted down to −12 eV. A shell may have gaps between its marks, so its centre is a mean and needn't be a level. Weight in a distant band can pull a mark far out, and the centre too.", "Densities of states are of both spins, and are converged to about 5%, except beside narrow peaks and in dips. Those at the Fermi level are averaged over about 0.1 eV, so beside a steep edge they take in its tail.", "The rest of the states lies in shells that aren't named, such as most elements' outer s, or in no orbital, as between the atoms. Most metals' empty p shells aren't projected on, so their neighbours' counts and shares take in part of that weight.", "These states are calculated without spin–orbit coupling, which would split Pt 5d.", "The remaining notes are on the crystal's structure and ground state.", "r²SCAN puts the magnetic metals Cr, Fe and Co too low in energy beside many of their compounds, so one that has been made can seem unstable, most of all where that element is among its competing phases.", "r²SCAN can give a metal moments that are too large, or that the real one lacks, and can choose the wrong order."], "structure": {"cell": {"a": 7.557, "b": 7.881, "c": 3.808}, "sites": [["Fe", "2a", 0, 0, 0], ["Fe", "4j", 0, 0.2534, 0.5], ["Pd", "2b", 0.5, 0, 0], ["Pd", "4h", 0.2373, 0, 0.5], ["Pt", "4e", 0.25, 0.25, 0]], "relaxed_in": "r²SCAN", "starting_structure": "a calculated one from the Open Quantum Materials Database"}, "values": {"filled_shells": {"Fe 3d": {"electrons_per_atom": 6.5, "centre_eV": -3.62, "lower_mark_eV": -5.6, "upper_mark_eV": -0.9}, "Pd 4d": {"electrons_per_atom": 9.3, "centre_eV": -3.34, "lower_mark_eV": -5.6, "upper_mark_eV": -1.3}, "Pt 5d": {"electrons_per_atom": 9.1, "centre_eV": -3.55, "lower_mark_eV": -5.7, "upper_mark_eV": -1.3}}, "states_at_the_fermi_level_per_eV_per_atom": 0.53, "mean_states_per_eV_per_atom_in_ranges_from_the_fermi_level": {"−1.5 to 0 eV": 0.84, "−0.3 to 0 eV": 0.62, "0 to 0.3 eV": 0.66, "0 to 1.5 eV": 0.9}, "shares_at_the_fermi_level_percent": {"Fe 3d": 45, "Pd 4d": 19, "Pt 5d": 12, "the rest": 24}, "states_at_the_fermi_level_per_eV_per_atom_of_its_element": {"Fe 3d": 0.63, "Pd 4d": 0.27, "Pt 5d": 0.25}}, "ground_state": {"method": "r²SCAN", "program": "our DFT code", "energy_above_hull_meV_per_atom": 25, "magnetic_order": "ferromagnetic"}, "notes_on_the_results": {"notes": ["Within 1.5 eV of the Fermi level the density of states, per eV and atom and averaged over about 0.1 eV, is highest (1.38) at −1.45 eV. Within 1.5 eV of the Fermi level it is lowest (0.53) at the Fermi level."]}, "run_times": {"this_property": ["Our DFT code, r²SCAN single point with density of states (8 atoms, 441 k-points, 2,448-point k-mesh for the density of states, spin-polarised): 47 s on 16 vCPUs (AMD EPYC)."]}}